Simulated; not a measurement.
{"formula": "Bi2WO4(TeO3)2", "space_group": "C2/c", "property": "point defect", "of": {"defect": "interstitial H"}, "method": {"name": "r²SCAN+rVV10 supercell at one k-point, searched from several starting structures in PBEsol, corrected for its size, and set against HSE06's band edges", "program": "VASP 6.6.1, with our DFT code for the band edges and the permittivity, and pydefect 0.10.1 for the correction", "known_error": "Hydrogen's levels were 0.07 eV from measured ones on average in eight semiconductors, though in wide gaps it came out deep where a shallow state is also seen; formation energies were 0.5 eV off for Schottky and Frenkel pairs, nearly all in halides, and a like calculation of neutral oxygen vacancies was 0.8 eV off."}, "notes": ["Charges from +1 to −1 were calculated, in a supercell of 90 atoms whose images lie 10.4 Å apart. There, at one mean-value k-point, away from Γ, VASP relaxed eleven defect structures with PBEsol, and then, with r²SCAN+rVV10, the best at each charge that the defect held. A relaxation stops, often at its first step in the second functional, once it is predicted to gain under 4 meV more in the first or 8 meV in the second, and that gain is counted. One that runs out of steps may have up to 50 meV left. The size correction (after Kumagai and Oba) uses a static permittivity of 17 to 32 by axis.", "Only its likeliest places were calculated, so a lower one may have been missed. Only the nearest neighbours are listed, so longer bonds may be left out. In such a compound of Bi and W, HSE06's gap may be too wide as well as too narrow, and the levels' depths err with it. The edges' error also passes into the formation energies of charged states, and of those with a shallow or localised carrier.", "The remaining notes are on the crystal's structure and ground state.", "Without spin–orbit coupling, a wide gap in r²SCAN+rVV10 of an oxide of Bi is typically within about 10% of the measured edge of absorption.", "With spin–orbit coupling a gap in r²SCAN+rVV10 is usually too narrow, so it needn't be nearer the real one than the gap without."], "caution": "Some of these results are doubtful; see the notes after them.", "values": {"host_band_gap_eV": 3.9, "stable_charges": [1, -1], "further_charges_may_be_stable": true, "transition_levels": [{"charges": "+1/-1", "above_valence_band_eV": 3.14, "below_conduction_band_eV": 0.77}], "formation_energy_with_fermi_level_at_valence_band_top_eV": {"+1": -1.5, "-1": 4.77}, "formation_energy_with_fermi_level_in_mid_gap_eV": 0.46, "growth_for_these_energies": {"favours_the_defect": "most", "chemical_potentials_from_elements_at_0_K_eV": {"H": -0.74}, "in_equilibrium_with": ["elemental Te", "solid Bi₂WO₆ from the Materials Project", "solid H₂O from the Materials Project"]}}, "structure": {"cell": {"a": 12.478, "b": 5.584, "c": 12.224, "beta": 91.19}, "sites": [["Bi", "8f", 0.0921, 0.2443, 0.0463], ["W", "4e", 0, 0.8142, 0.25], ["Te", "8f", 0.1928, 0.2682, 0.3581], ["O", "8f", 0.0021, 0.0961, 0.8998], ["O", "8f", 0.0761, 0.3942, 0.4383], ["O", "8f", 0.1101, 0.3849, 0.7409], ["O", "8f", 0.1156, 0.1096, 0.2453], ["O", "8f", 0.2186, -0.0024, 0.4499]], "relaxed_in": "r²SCAN+rVV10", "starting_structure": "a calculated one from the Materials Project"}, "ground_state": {"method": "r²SCAN+rVV10", "program": "our DFT code", "energy_above_hull_meV_per_atom": 0, "magnetic_order": "none"}, "notes_on_the_results": {"notes": ["Aligned by the mean electrostatic potential, HSE06's valence-band top lies 0.50 eV below r²SCAN+rVV10's, and its conduction-band bottom 0.35 eV above r²SCAN+rVV10's, whose gap is 3.06 eV with the supercell's settings. These values leave out spin–orbit coupling, which narrows the ground state's gap by 0.27 eV. Unless it is said below, a deep level stays put while those edges move, so its depth changes by that edge's shift.", "The level (+1/−1) takes more than one electron at once, but there the charge 0 lies 0.01 eV higher with its electron self-trapped (and its self-interaction taken out), so near that a negative U isn't shown.", "At a charge of +1, it has 1 O at 1.00 Å. At a charge of −1, it has 1 Bi at 1.96 Å and 1 O at 2.35 Å.", "From H₂ gas at 1000 K and 1 bar, whatever else that would form, H⁺ costs −1.53 eV with the Fermi level at the valence-band top.", "The following capture's numbers are only for information, and aren't settled, since one of its two states is never stable. At a charge of 0 the defect can capture a hole from the valence-band top, which frees 3.15 eV. The atoms then move, by 3.5 amu^½ Å in mass-weighted distance, and give 0.86 eV to phonons, so the emission peaks at 2.29 eV. Of that relaxation, 0.25 eV is the correction for the cell's size, mostly for the ions' polarisation beyond it. The motion and its forces are only those within the cell. By the forces that set off that motion, the phonons' mean energy is 70 meV, and so the Huang–Rhys factor is 12. That makes the band 0.58 eV wide at half its height in the cold, and 0.62 eV at 300 K. The two states' parabolas cross 1.5 eV up, which is the classical barrier to capture without light. Any error in HSE06's gap passes into these energies. This capture is at the level (+1/0), 3.15 eV above the valence-band top and 0.76 eV below the conduction-band bottom. That isn't among the levels above, since the state at a charge of 0 misses being stable by 0.01 eV where it comes nearest. In that state the electron traps itself. 68% of its orbital is on one W, with 9% on one O nearby. The W's 6 bonds to O, of 1.78 to 2.20 Å, change by between −0.01 and +0.10 Å.", "With the Fermi level at the valence-band top, the formation energy is 1.65 eV at a charge of 0. By these runs that charge is never stable.", "H₂ and O₂ are taken as no richer than at 1000 K and 1 bar, and all else is at 0 K. Steam and hydrogen's other gaseous compounds are counted only as solids at 0 K, so in a crystal that hydrogen reduces easily the true formation energy is higher. With the Fermi level less than 1.50 eV above the valence-band top its energy is below zero, so it would form until it had pushed the Fermi level back.", "The remaining notes are on the crystal's structure and ground state.", "The ground state's band edges weren't searched for again with spin–orbit coupling, so its gap with that may be too wide."]}, "run_times": {"this_property": ["Our DFT code, r²SCAN single point (30 atoms, 24 k-points): 17 s on 4 vCPUs (AMD EPYC).", "Our DFT code, r²SCAN single point (30 atoms, 108 k-points): 17 s on 16 vCPUs (AMD EPYC).", "Our DFT code, r²SCAN single point with band energies, 2 runs (30 atoms, 24 k-points): 10 s (bands at 44 k-points) and 10 s (bands at 12 k-points) on 16 vCPUs (AMD EPYC).", "Our DFT code, HSE06 single point with band energies (30 atoms, 24 k-points, bands at 1 k-point): 2.9 min on 16 vCPUs (AMD EPYC).", "Our DFT code, r²SCAN single point with band energies (30 atoms, 60 k-points, bands at 4 k-points): 19 s on 16 vCPUs (Intel Xeon).", "Our DFT code, r²SCAN DFPT Γ-point phonons, permittivity and Born charges with their ground state (30 atoms, 24 k-points, further k-points of its own for the field's response): 1.8 min on 16 vCPUs (Intel Xeon).", "pydefect, finite-size charge corrections, 20 runs: 2 to 3 s each on 4 vCPUs, summing to 44 s.", "Its runs, timed or not, include those on the perfect crystal, and any on an element, but not those behind its hull of competing phases."]}}